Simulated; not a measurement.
{"formula": "TiN", "space_group": "Fm-3m", "property": "relaxed structure and ground state", "method": {"name": "rVV10", "program": "VASP 6.6.1", "in_general": "The crystal is relaxed with density functional theory in VASP, a plane-wave PAW code, using rVV10, a nonlocal van der Waals functional, with spin. DFT starts from a learned potential's guess (PET-MAD or PET-OMat) where that lies near the starting structure, and from the starting structure too where the guess goes far. A few collinear magnetic orders are tried wherever a moment survives, and the relaxation keeps the starting symmetry unless such an order lowers it. All this is at 0 K, for perfectly ordered crystals, without zero-point energy, spin–orbit coupling or a Hubbard U. VASP gives the energies, forces and stresses, and our own optimiser moves the atoms and the cell, with the stress corrected for the finite cutoff."}, "values": {"volume_Å3_per_atom": 9.76, "density_g_per_cm3": 5.26, "formation_energy_eV_per_atom": -1.775, "band_gap_eV": 0.0, "magnetic_order": "none"}, "structure": {"cell": {"a": 4.274}, "sites": [["Ti", "4a", 0, 0, 0], ["N", "4b", 0.5, 0.5, 0.5]], "relaxed_in": "rVV10", "starting_structure": "a measured one from the Crystallography Open Database", "before_relaxation": {"space_group": "Fm-3m", "cell": {"a": 4.238}, "sites": [["Ti", "4a", 0, 0, 0], ["N", "4b", 0.5, 0.5, 0.5]]}}, "measured": ["Measured at an unlisted temperature: a = 4.238 Å (Acta Chemica Scandinavica, 1954; COD 1100036). The relaxed volume is 2.6% larger."], "notes_on_the_results": {"notes": ["Relaxed TiN: space group Fm-3m, 2 atoms in the primitive cell, 9.76 Å³ per atom, 5.26 g/cm³", "Neighbours: Ti has 6 N at 2.14 Å and 12 Ti at 3.02 Å [TiN₆ octahedron]. N has 6 Ti at 2.14 Å.", "Formation energy: −1.775 eV per atom, from hcp Ti (space group P6_3/mmc) and N₂ molecules.", "Magnetism: no moments. No lower state came from starting with parallel spins.", "Band gap (rVV10): none, so it is a metal. The density of states at the Fermi level, averaged over about 0.1 eV, is 0.44 per eV per atom."]}, "run_times": {"this_calculation": ["VASP, rVV10 single point, 3 runs (2 atoms, light settings): from 11 s (2,000 k-points) to 19 s (6×6×6 k-mesh, spin-polarised) on 16 vCPUs, summing to 45 s.", "The learned potential PET-OMat, finite-difference Hessian to precondition DFT's relaxation, 2 runs (2 atoms): 5 to 6 s each on 4 vCPUs (Intel Xeon).", "VASP, rVV10 relaxation, 2 runs (2 atoms): 33 s (13×13×13 k-mesh, 2 steps) and 44 s (5,488 k-points, 3 steps) on 16 vCPUs (Intel Xeon).", "VASP, rVV10 single point with band energies (2 atoms, 13×13×13 k-mesh, bands at 177 k-points): 19 s on 16 vCPUs (AMD EPYC).", "Together these used 38 vCPU-minutes."]}}